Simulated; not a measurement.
{"formula": "Li4Fe3Cr3Sn2O16", "space_group": "P1", "property": "Bader charges", "method": {"name": "r²SCAN+U (U = 2.5 eV on Fe and 1 eV on Cr), with Bader's analysis of the density", "program": "our DFT code", "known_error": "In our tests on over 100 crystals, our DFT code's and VASP's mean charges of an element differed by 0.01 e in the median, and by about 0.3 e at most, in perchlorates, where our DFT code's match a calculation with all the electrons."}, "notes": ["Sites are numbered by element in the order of the structure's list, and are given only where an element's atoms differ by 0.05 e or more.", "A Bader charge is not an oxidation state: in a salt it's usually smaller, and in an alloy it also counts how the atoms share the space.", "Our own script averages the atoms' charges, and gives any maximum of the density on a bond between two like atoms of a non-metal or metalloid to those atoms.", "The values leave out spin–orbit coupling.", "The remaining notes are on the crystal's structure and ground state.", "In our tests on oxides, the gap in r²SCAN with a U missed measured ones by 0.5 eV on average, and was about as often too wide as too narrow.", "r²SCAN+U can choose the wrong magnetic order, or give one to a crystal that really has none."], "values": {"mean_charges_e": {"Li": 0.89, "Fe": 1.92, "Cr": 1.99, "Sn": 2.56, "O": -1.28}, "charges_of_unlike_sites_e": {"Cr1": 2.05, "Cr2": 2.05, "Cr3": 1.87, "O1": -1.3, "O2": -1.31, "O3": -1.32, "O4": -1.32, "O5": -1.23, "O6": -1.23, "O7": -1.29, "O8": -1.29, "O9": -1.23, "O10": -1.3, "O11": -1.23, "O12": -1.31, "O13": -1.31, "O14": -1.28, "O15": -1.26, "O16": -1.23}, "mean_basin_volumes_Å3": {"Li": 3.0, "Fe": 7.5, "Cr": 7.2, "Sn": 10.2, "O": 13.3}}, "structure": {"cell": {"a": 5.891, "b": 5.886, "c": 9.619, "alpha": 89.93, "beta": 90.47, "gamma": 119.98}, "sites": [["Li", "1a", 0, 0, 0], ["Li", "1a", 0.0039, 1.0091, 0.5011], ["Li", "1a", 0.3439, 0.6668, 0.5993], ["Li", "1a", 0.6856, 0.3488, 0.0972], ["Fe", "1a", 0.183, 0.3465, 0.2787], ["Fe", "1a", 0.1703, 0.8327, 0.2833], ["Fe", "1a", 0.3469, 0.1805, 0.7844], ["Cr", "1a", 0.6656, 0.8435, 0.2758], ["Cr", "1a", 0.8297, 0.167, 0.7747], ["Cr", "1a", 0.8406, 0.6632, 0.7797], ["Sn", "1a", 0.3426, 0.6729, 0.0012], ["Sn", "1a", 0.6759, 0.3403, 0.5025], ["O", "1a", 0.0496, 0.5339, 0.155], ["O", "1a", 0.1606, 0.3247, 0.8957], ["O", "1a", 0.1716, 0.8488, 0.8952], ["O", "1a", 0.3288, 0.1609, 0.3971], ["O", "1a", 0.3658, 0.6831, 0.3875], ["O", "1a", 0.5098, 0.977, 0.1578], ["O", "1a", 0.4999, 0.5308, 0.153], ["O", "1a", 0.526, 0.4834, 0.6569], ["O", "1a", 0.5381, 0.0368, 0.6585], ["O", "1a", 0.6848, 0.8419, 0.8912], ["O", "1a", 0.6909, 0.3327, 0.8866], ["O", "1a", 0.8459, 0.1689, 0.3928], ["O", "1a", 0.8405, 0.6862, 0.3954], ["O", "1a", 0.9752, 0.4842, 0.6557], ["O", "1a", 0.9932, 0.9968, 0.1864], ["O", "1a", 0.9979, 0.0062, 0.6882]], "relaxed_in": "r²SCAN+U (U = 2.5 eV on Fe and 1 eV on Cr)", "starting_structure": "a calculated one from the Materials Project"}, "ground_state": {"method": "r²SCAN+U", "program": "our DFT code", "energy_above_hull_meV_per_atom": 44, "magnetic_order": "antiferromagnetic"}, "run_times": {"this_property": ["Our DFT code, r²SCAN+U single point with Bader charges (56 atoms, 84 k-points, spin-polarised): 11 min on 16 vCPUs (Intel Xeon)."]}}